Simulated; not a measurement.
{"formula": "C10H7Br5O", "space_group": "P-1", "property": "Bader charges", "method": {"name": "r²SCAN+rVV10, with Bader's analysis of the density", "program": "our DFT code", "known_error": "In our tests on over 100 crystals, our DFT code's and VASP's mean charges of an element differed by 0.01 e in the median, and by about 0.3 e at most, in perchlorates, where our DFT code's match a calculation with all the electrons."}, "notes": ["Sites are numbered by element in the order of the structure's list, and are given only where an element's atoms differ by 0.05 e or more.", "A Bader charge is not an oxidation state: in a salt it's usually smaller, and in an alloy it also counts how the atoms share the space.", "Our own script averages the atoms' charges, and gives any maximum of the density on a bond between two like atoms of a non-metal or metalloid to those atoms.", "The remaining notes are on the crystal's structure and ground state.", "In a crystal of molecules, the gap in r²SCAN+rVV10 was typically 35 to 45% narrower than by G₀W₀ in our tests."], "values": {"mean_charges_e": {"C": 0.1, "H": 0.07, "O": -1.16, "Br": -0.07}, "charges_of_unlike_sites_e": {"C1": 0.04, "C2": -0.05, "C3": -0.05, "C4": 0.01, "C5": -0.07, "C6": 0.04, "C7": 0.67, "C8": 0.0, "C9": 0.03, "C10": 0.42, "H1": 0.11, "H2": 0.06, "H3": 0.11, "H4": 0.06, "H5": 0.07, "H6": 0.04, "H7": 0.04, "Br1": -0.15, "Br2": -0.02, "Br3": -0.03, "Br4": -0.03, "Br5": -0.14}, "mean_basin_volumes_Å3": {"C": 8.8, "H": 6.7, "O": 14.0, "Br": 34.0}}, "structure": {"cell": {"a": 8.777, "b": 8.824, "c": 9.39, "alpha": 100.26, "beta": 110.13, "gamma": 100.23}, "sites": [["C", "2i", 0.0506, 0.0876, 0.2995], ["C", "2i", 0.0516, 0.2251, 0.6914], ["C", "2i", 0.1112, 0.8339, 0.3185], ["C", "2i", 0.1299, 0.2465, 0.2878], ["C", "2i", 0.1113, 0.9717, 0.7112], ["C", "2i", 0.1614, 0.9901, 0.3133], ["C", "2i", 0.1649, 0.1292, 0.7078], ["C", "2i", 0.3159, 0.249, 0.3538], ["C", "2i", 0.3235, 0.0762, 0.3107], ["C", "2i", 0.439, 0.258, 0.8813], ["H", "2i", 0.0999, 0.3487, 0.3452], ["H", "2i", 0.3225, 0.0417, 0.1921], ["H", "2i", 0.3619, 0.2936, 0.4812], ["H", "2i", 0.4351, 0.0539, 0.3921], ["H", "2i", 0.4381, 0.6989, 0.1211], ["H", "2i", 0.3996, 0.356, 0.935], ["H", "2i", 0.4428, 0.1675, 0.9473], ["O", "2i", 0.3239, 0.189, 0.7198], ["Br", "2i", 0.0434, 0.2482, 0.0625], ["Br", "2i", 0.1283, 0.4372, 0.6886], ["Br", "2i", 0.2591, 0.7016, 0.3265], ["Br", "2i", 0.2642, 0.8434, 0.7336], ["Br", "2i", 0.4634, 0.3948, 0.2942]], "relaxed_in": "r²SCAN+rVV10", "starting_structure": "a measured one from the Crystallography Open Database"}, "ground_state": {"method": "r²SCAN+rVV10", "program": "our DFT code", "energy_above_hull_meV_per_atom": 225, "magnetic_order": "none"}, "run_times": {"this_property": ["Our DFT code, r²SCAN+rVV10 single point with Bader charges (46 atoms, 80 k-points): 39 s on 16 vCPUs (AMD EPYC)."]}}